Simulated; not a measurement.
{"formula": "Nd4InSbS9", "space_group": "P4_32_12", "property": "an insulator's onset of absorption, refractive index and limiting solar efficiency", "method": {"name": "an absorption spectrum, starting from the crystal as relaxed in r²SCAN", "program": "dft", "settings": {"gap": "HSE06", "wavelength": 589, "thickness": 500}, "run_in": "r²SCAN", "in_general": "Direct transitions are summed as independent particles, usually on r²SCAN's bands, and all are moved by one shift, to the chosen method's least direct gap. Excitons, local fields, phonons and spin–orbit coupling are left out. Abbe numbers are typically a quarter too high, and absorption near the edge is often only half the measured. The DFT code gives the shifted dielectric function and the gap's transitions, from few k-points, since it interpolates by k·p theory. Our own scripts work out the absorption, indices, Kane energy and a film's limiting efficiency under NREL's ASTM G173 spectrum.", "caveats": ["Our PAW files hold the 4f electrons of Nd in the core, as those of a trivalent ion, so its 4f moments and levels are left out unless a method treats that shell by name."]}, "values": {"photon_energy_at_which_absorption_reaches_1_per_μm_in_eV": null, "height_of_the_onset_of_absorption_above_the_band_gap_in_eV": null, "Kane_energy_of_the_transition_across_the_least_direct_gap_in_eV": null, "spread_of_the_onset_of_absorption_between_polarisations_in_eV": null, "absorption_coefficient_at_589_nm_in_per_μm": null, "limiting_solar_efficiency_of_a_film_500_nm_thick_in_%": null, "refractive_index_at_589_nm": null, "refractive_index_at_589_nm_if_that_lies_below_the_direct_gap": null, "long-wave_refractive_index_by_independent_particles": null, "electronic_permittivity_by_independent_particles": null, "birefringence_at_589_nm": null, "birefringence_at_589_nm_if_that_lies_below_the_direct_gap": null, "long-wave_birefringence_by_independent_particles": null, "Abbe_number": null}, "structure": {"cell": {"a": 10.209, "c": 28.038}, "sites": [["Nd", "8b", -0.0006, 0.2346, 0.3007], ["Nd", "8b", 0.0099, 0.3482, 0.4476], ["Nd", "8b", 0.057, 0.7262, 0.5934], ["Nd", "8b", 0.0599, 0.2748, 0.5892], ["In", "8b", 0.0118, 0.7951, 0.4537], ["Sb", "8b", 0.0093, 0.1368, 0.8065], ["S", "4a", 0.1949, 0.1949, 0], ["S", "4a", 0.8189, 0.8189, 0], ["S", "8b", -0.0017, 0.4968, 0.7821], ["S", "8b", 0.0048, 0.6013, 0.4016], ["S", "8b", 0.0042, 0.9854, 0.398], ["S", "8b", 0.0133, 0.1729, 0.7119], ["S", "8b", 0.0213, 0.812, 0.7], ["S", "8b", 0.1755, 0.7015, 0.8737], ["S", "8b", 0.1881, 0.2984, 0.3721], ["S", "8b", 0.1974, 0.7987, 0.9928]], "relaxed_in": "r²SCAN", "starting_structure": "a measured one from the Crystallography Open Database"}, "notes_on_the_results": {"notes": ["Optical spectrum by independent particles, in the DFT code with r²SCAN, without excitons, local fields, phonons or spin–orbit coupling. Every transition is moved up by 0.52 eV, which makes the least direct gap the same as in HSE06, 3.12 eV. That is also its band gap.", "The transition across r²SCAN's least direct gap, at Γ, is forbidden or nearly so: its Kane energy 2|p|²/m is under 0.01 eV. The first one at that point whose mean Kane energy is 1 eV or more lies 0.41 eV higher.", "Averaged over polarisations, absorption reaches 1 per μm (10⁴ cm⁻¹) at 3.19 eV, which is 0.07 eV above the band gap of 3.12 eV, and 10 per μm at 3.38 eV. At 589 nm (2.10 eV) there is none.", "Up to 10 eV, the mean ε₂ has a peak of 9.7 at 5.6 eV.", "With the ions held, the mean permittivity is 6.87 in the static limit, for a long-wave index of 2.62 and a birefringence of 0.090. At 589 nm the mean refractive index is 2.81 (2.77 across c and 2.89 along c), with a birefringence of 0.120. The mean index rises by 0.1727 from 656 to 486 nm, for an Abbe number of 10.5.", "Sunlight (AM1.5G) offers 1.3 mA/cm² above the band gap of 3.12 eV, of which a film 500 nm thick on a mirror, with no reflection at its front, absorbs 1.1. With only the radiative loss of a perfect absorber with that gap, the film's efficiency would be 2.9%.", "Local fields, which are strong in a molecule or a molecular ion, would lower the index most along its bonds, and can halve the birefringence. If p, d or f levels of Sb form a band edge, spin–orbit coupling mixes them, which can brighten a weak or forbidden transition, though not one that parity forbids. The 4f electrons of Nd are held in the core, so every transition from or to them is missing.", "The DFT code lacked the memory to interpolate between k-points, and summed over this coarse mesh's own, so these values can be far off. They don't count as results."]}, "run_times": {"this_calculation": ["HSE06 single point with band energies (120 atoms, 4 k-points, bands at 1 k-point): 36 min on 32 vCPUs (AMD EPYC).", "r²SCAN single point with independent-particle optics (120 atoms, 9 k-points, 690 empty bands): 18 min on 32 vCPUs (Intel Xeon).", "r²SCAN single point with independent-particle optics (120 atoms, 9 k-points, 1 k-point for the optics, 393 empty bands): 8.6 min on 16 vCPUs (Intel Xeon).", "Together these used 31 vCPU-hours."]}}